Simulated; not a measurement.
{"step": "CH3N* → CH2N* + H*", "face": "C54-TiSi₂(131)", "about": "Part of a network of reactions for the thermal atomic layer deposition of TiSi2 on itself. The slab was cut from the crystal at rev-vdW-DF2's lattice (a = 4.805, b = 8.267, c = 8.541 Å), and is 7.5 Å thick, with its lowest 50% of atoms held and Si and Ti outermost. In rev-vdW-DF2 its surface energy is 10% above that of the lowest face that was tried, (111), at chemical potentials midway between those of the film's equilibria with its two neighbouring solids. In rev-vdW-DF2's tests of this slab with Cl, CO and an adatom, a finer k-mesh than the energies' moved an energy of adsorption by up to 0.01 eV (0.8%), a wider cell (where the site was the same) by 0.008 eV (0.5%), and more held layers by 0.01 eV (0.7%), where the percentages are of those energies' mean size. By rev-vdW-DF2's static energies this ending would take up more Si even at the film's Si-poor limit, so a lone fragment here binds to a face that would probably be partly covered. The film is taken to be this form of the crystal, though it may grow in another, or be amorphous.", "method": "Plane-wave PAW DFT in our DFT code. rev-vdW-DF2 made the structures and vibrations, from starts that learned potentials proposed, and r²SCAN+rVV10, optB88-vdW and RPBE are single points on those structures. optB88-vdW is close kin to rev-vdW-DF2, so their agreement shows little, and RPBE has no dispersion, so it binds large fragments too weakly. A star marks what is adsorbed. Each fragment is alone in its cell on a clean face, where a film that grows is crowded and rough. Energies are electronic, with no zero-point energy unless they say so. The slab is Ti24Si48, with its lowest 36 atoms held, in a cell of 1.11 nm² by 22.5 Å, with a dipole correction. Its k-mesh is 2×2 shifted for structures and 3×3 shifted for energies, which are extrapolated from a Gaussian smearing of 0.2 eV. Each energy had a search for lower electronic states. rev-vdW-DF2's also tested for a magnet, and the other methods have spin only where it found one. Wavenumbers are with the slab held still, so by the reduced mass the stretch of a bond to one of its atoms is too low, by up to about half where that atom is much the lighter. Reactants and products are each at their lowest found, and apart, from runs that aren't among those timed here. Atoms count as bonded within 1.22 times the sum of their covalent radii plus 0.1 Å, and hollows of different stacking aren't told apart.", "search": "The learned potential PET-MAD began 18 scans and 40 guesses with the bonds half made, and refined the lowest, which it also tried at 24 other places. Another learned potential climbed from 32 copies of the lowest tops. DFT tried 4 of the lowest paths, and a lower one may exist. Moves between sites and conformers are taken to be faster than the step. One calculator jumped between all these structures, which is the likely cause of any warning on its trajectory's energy.", "known_errors": ["Against 15 barriers of small molecules on Ru, Rh, Ir and NiAl, derived from measurements (three are those of functionals that match molecular beams, one of them RPBE), the mean absolute error was 0.41 eV (46% of the mean size) in rev-vdW-DF2, 0.50 (55%) in r²SCAN+rVV10, 0.35 (39%) in optB88-vdW and 0.16 (18%) in RPBE. On average rev-vdW-DF2 put the 7 from the gas 0.56 eV (77%) too low, the 5 splittings on the surface 0.29 eV (31%) too low and the 3 recombinations 0.28 eV (22%) too high. In rev-vdW-DF2, 29 differences between them of over 0.2 eV (0.87 on average) were 58% off, and 86% had the right sign. So rev-vdW-DF2 missed our pass mark (0.2 eV and 25%, with differences under 50% off and 85% right in sign). RPBE met it. Trends between faces are barely tested. No measured case had a halogen, a precursor or a large ligand, or was on Mo or a silicide.", "A random 162 steps were searched again on PET-MAD alone, about three times as hard and from another seed. In rev-vdW-DF2 its top was over 0.1 eV lower (about 14% of a typical barrier) in 24, and that much higher in 11. Only 10 of the lower ones were converged saddles that lead to the products, and those were at most 0.5 eV lower.", "As a test of the program alone, VASP made r²SCAN+rVV10 single points on the same structures for 1099 steps of smaller fragments without spin. Its barriers differed from our DFT code's by a mean 0.004 eV (0.6% of their mean size), and by at most 0.03."], "outcome": "The top is a saddle that was converged on DFT's forces, with a negative curvature along its mode. DFT relaxations from its two sides gave the structures before and after it. Those could stop at 0.05 eV/Å, so either may be a shelf and no true minimum.", "top_above_the_reactants_eV": {"rev-vdW-DF2": 0.77, "r²SCAN+rVV10": 0.85, "optB88-vdW": 0.81, "RPBE": 0.95, "range": "0.18 eV, 21% of their mean size (0.08 eV without RPBE)"}, "reaction_energy_eV": {"rev-vdW-DF2": 0.34, "r²SCAN+rVV10": 0.38, "optB88-vdW": 0.36, "RPBE": 0.53, "range": "0.19 eV, 47% of their mean size (0.04 eV without RPBE)", "signs": "agree"}, "rates": {"about": "By transition-state theory, at kT/h over the highest in free energy of the top and the two sides, with no tunnelling, diffusion or count of equivalent paths. Where two fragments meet, a constant is per site, and is to be multiplied by both coverages. The adsorbate's atoms vibrate harmonically on a rigid slab, with imaginary modes and those under 50 cm⁻¹ raised to that, which understates the entropy of what is loosely bound.", "°C": [200, 300, 400], "forward": {"rev-vdW-DF2_zero_point_change_to_the_top_eV": -0.16, "rev-vdW-DF2_prefactor_over_the_top_at_300_°C_per_s": "1.6e+12", "log10_rate_constant_per_s": {"rev-vdW-DF2": [5.6, 6.8, 7.7], "r²SCAN+rVV10": [4.8, 6.1, 7.1], "optB88-vdW": [5.2, 6.5, 7.3], "RPBE": [3.7, 5.2, 6.3], "range": [1.9, 1.6, 1.4], "range_without_RPBE": [0.8, 0.7, 0.6]}}, "backward": {"rev-vdW-DF2_zero_point_change_to_the_top_eV": -0.01, "rev-vdW-DF2_prefactor_over_the_top_at_300_°C_per_s": "9.5e+12", "log10_rate_constant_per_s": {"rev-vdW-DF2": [8.4, 9.3, 9.8], "r²SCAN+rVV10": [8.0, 8.9, 9.5], "optB88-vdW": [8.2, 9.1, 9.7], "RPBE": [8.5, 9.3, 9.9], "range": [0.5, 0.4, 0.4], "range_without_RPBE": [0.4, 0.4, 0.3]}}}, "in_rev-vdW-DF2": {"apart": {"CH3N*": "N to 1 Si and 2 Ti", "CH2N*": "C to 1 Ti; N to 1 Si and 2 Ti", "H*": "H to 2 Ti"}, "along_the_path": {"before": {"eV_against_the_top_on_the_structures_mesh": -0.75, "parting_C1–H2_Å": 1.14, "bonded": "C to 1 Ti; N to 1 Si and 2 Ti"}, "top": {"eV_against_the_top_on_the_structures_mesh": 0.0, "parting_C1–H2_Å": 1.8, "bonded": "C to 1 Ti; H to 1 Ti; N to 1 Si and 2 Ti"}, "after": {"eV_against_the_top_on_the_structures_mesh": -0.36, "parting_C1–H2_Å": 2.65, "bonded": "C to 1 Ti; H to 1 Si and 1 Ti; N to 1 Si and 2 Ti"}}, "at_the_top": {"bonds_to_the_slab_Å": {"C1–Ti(s)": [2.26], "H2–Ti(s)": [1.78], "N5–Si(s)": [1.77], "N5–Ti(s)": [2.08, 2.16]}, "own_bonds_Å": {"C1–H3": 1.1, "C1–H4": 1.09, "C1–N5": 1.39}, "bader_charge_e": -1.54, "bader_charges_e": {"C1": 0.27, "H2": -0.24, "H3": 0.04, "H4": 0.05, "N5": -1.66}, "work_function_eV": {"clean": 4.38, "with_it": 4.22}, "d_band_centre_of_the_bonded_atoms_when_clean_eV": 1.09, "largest_move_of_a_slab_atom_Å": 0.17, "wavenumbers_cm-1": "839i 165 261 397 400 454 495 846 966 1134 1204 1427 1562 2974 3062", "structure_Å": "C1 0.00 0.00 1.95; H2 -1.37 1.06 1.46; H3 0.51 0.72 2.60; H4 -0.71 -0.66 2.47; N5 0.73 -0.60 0.93; Ti(s) -0.50 0.87 -0.08; Ti(s) 0.40 -1.99 -0.57; Si(s) 2.12 -0.07 -0.04"}}, "run_times": ["a search for a fragment's poses with the learned potential PET-MAD (77 atoms): 193 s on 16 vCPUs (AMD EPYC).", "a search for a step's saddles with the learned potential PET-MAD (77 atoms): 636 s on 16 vCPUs (AMD EPYC).", "rev-vdW-DF2 search for a saddle and its ends in our DFT code, with the learned potential PET-MAD choosing the steps, 2 runs (77 atoms): 253 to 1,722 s each on 16 vCPUs (AMD EPYC, Intel Xeon).", "rev-vdW-DF2 relaxation of a slab in our DFT code (72 atoms): 31 s on 16 vCPUs (AMD EPYC).", "rev-vdW-DF2 single point on a slab in our DFT code, with a search for lower electronic states, 3 runs (72 to 77 atoms): 17 to 213 s each on 16 vCPUs (AMD EPYC, Intel Xeon).", "r²SCAN+rVV10 single point on a slab in our DFT code, with a search for lower electronic states, 2 runs (72 to 77 atoms): 97 to 160 s each on 16 vCPUs (AMD EPYC, Intel Xeon).", "optB88-vdW single point on a slab in our DFT code, with a search for lower electronic states, 2 runs (72 to 77 atoms): 41 to 47 s each on 16 vCPUs (AMD EPYC).", "RPBE single point on a slab in our DFT code, with a search for lower electronic states, 2 runs (72 to 77 atoms): 26 to 38 s each on 16 vCPUs (AMD EPYC, Intel Xeon).", "searches for saddles and their ends with a learned potential, and not DFT (77 atoms): 11 s on one shared H100.", "rev-vdW-DF2 force constants of an adsorbate by finite differences in our DFT code (77 atoms): 591 s on 16 vCPUs (AMD EPYC)."]}